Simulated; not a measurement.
{"formula": "Zr6Co5Rh", "space_group": "Cmmm", "property": "plasma frequency and Fermi velocity", "method": {"name": "r²SCAN", "program": "The DFT code and BoltzTraP2 26.3.1", "known_error": "In our tests on 28 metals, its plasma frequencies missed the measured ones by 13% in the median and were mostly too high, most of all in the magnets Fe and FeSn, at 1.7 and 2.6 times the measured."}, "notes": ["BoltzTraP2 interpolated the bands from 8961 irreducible k-points. The sums over the Fermi surface are at 300 K, without spin–orbit coupling. The plasma frequency is Drude's, unscreened. All electrons are taken to have one mean free path λ, which isn't calculated. Correlations that make electrons heavier are left out.", "These are the figures of the magnetic order that is given, and can change much with that order.", "The remaining notes are on the crystal's structure and ground state.", "r²SCAN puts the magnetic metals Cr, Fe and Co too low in energy beside many of their compounds, so one that has been made can seem unstable, most of all where that element is among its competing phases.", "r²SCAN can give a metal moments that are too large, or that the real one lacks, and can choose the wrong order."], "structure": {"cell": {"a": 4.555, "b": 13.682, "c": 6.455}, "sites": [["Zr", "4k", 0, 0, 0.2454], ["Zr", "8n", 0, 0.3314, 0.2482], ["Co", "2b", 0.5, 0, 0], ["Co", "4i", 0, 0.1655, 0], ["Co", "4j", 0, 0.1671, 0.5], ["Rh", "2c", 0.5, 0, 0.5]], "relaxed_in": "r²SCAN", "starting_structure": "a calculated one from the Alexandria database"}, "values": {"plasma_frequency_eV": 3.91, "rms_fermi_velocity_1e5_m_per_s": 4.17, "resistivity_times_mean_free_path_1e-16_ohm_m2": 14.4, "lowest_plasma_frequency_eV": 3.78, "highest_plasma_frequency_eV": 4.03, "resistivity_times_mean_free_path_along_best_axis_1e-16_ohm_m2": 13.5, "resistivity_times_mean_free_path_along_worst_axis_1e-16_ohm_m2": 15.5, "spin_polarisation_of_current_percent": 22}, "ground_state": {"method": "r²SCAN", "program": "dft", "energy_above_hull_meV_per_atom": 9, "magnetic_order": "ferromagnetic"}, "notes_on_the_results": {"notes": ["The plasma frequency is 4.03 eV along a, 3.92 along b and 3.78 along c, with a root mean square of 3.91.", "The resistivity times λ is 13.5 × 10⁻¹⁶ Ω m² along a, 14.3 along b and 15.5 along c, with a harmonic mean of 14.4.", "The mean plasma frequency is 3.06 eV for the majority spin and 2.44 eV for the minority spin, which add in squares. In these sums the two spins have 0.43 and 0.13 states per eV and atom, with root-mean-square velocities of 3.74 and 5.35 × 10⁵ m/s. With one relaxation time, the current's spin polarisation is 22%, in favour of the majority spin."]}, "run_times": {"this_property": ["r²SCAN single point with band energies, 41 runs (12 atoms, 432 k-points, spin-polarised): from 25 s (bands at 239 k-points) to 72 s (bands at 402 k-points) on 16 vCPUs (AMD EPYC), summing to 30 min.", "BoltzTraP2, band interpolation and Boltzmann transport, 4 runs (12 atoms): from 6 s (18 bands, 80 irreducible k-points) to 14 s (19 bands, 1,197 irreducible k-points) on 4 vCPUs (Intel Xeon), summing to 34 s.", "BoltzTraP2, band interpolation and Boltzmann transport, 2 runs (12 atoms, 19 bands): 39 s (3,210 irreducible k-points) and 5.2 min (8,961 irreducible k-points) on 32 vCPUs (AMD EPYC).", "Together these used 11 vCPU-hours."]}}